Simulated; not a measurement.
{"formula": "ErFe2Si2", "space_group": "I4/mmm", "property": "surface energy and work function", "of": {"face": "(0 0 1)", "terminations": ["Er, with Si at 1.18 Å beneath it as cut", "Si, with 2 Fe at 1.43 Å beneath it as cut"]}, "method": {"name": "r²SCAN on a slab", "program": "our DFT code", "known_error": "In our r²SCAN tests on four faces of Fe and Ni, work functions were 0.25 to 1.0 eV too low, and Fe's mean surface energy matched measurement; other magnets' are untested."}, "notes": ["The slab was started in the crystal's magnetic order, and no other was tried at the face.", "The surface stress is rough: in our test on one face of a metal, it went from 0.8 to 1.9 N/m with the mesh and the thickness.", "The moments are sizes, for each element's outermost atoms, however deep those lie. Each is within a sphere whose radius is about 0.4 of its atom's shortest bond, so a change in that bond at the face changes the value by that alone.", "The cut breaks 27.3 Er–Fe (3.23 Å), 27.3 Er–Si (2.95 Å) and 6.8 Si–Si (2.36 Å) bonds per nm², for the two new faces together.", "The slab's two sides differ, so its energy and stress are their means, and any pair of numbers is in the order of the terminations.", "The slab is bare and stoichiometric. A learned potential (PET-OMat) chose its cut and starting positions, from which r²SCAN relaxed it, with its middle held. A reconstruction may have been missed, and no other thickness was tried.", "The remaining notes are on the crystal's structure and ground state.", "Er is calculated as trivalent, with its 4f electrons held in the core, so their moment and levels are left out. Its PAW file is pslibrary's, regenerated with an added f projector that was set by agreement with VASP.", "r²SCAN can give a metal moments that are too large, or that the real one lacks, and can choose the wrong order."], "structure": {"cell": {"a": 3.83, "c": 10.421}, "sites": [["Er", "2a", 0, 0, 0], ["Fe", "4d", 0, 0.5, 0.25], ["Si", "4e", 0, 0, 0.3867]], "relaxed_in": "r²SCAN", "starting_structure": "a calculated one from the Materials Project", "slab": {"atoms": 15, "thickness_A": 15.6, "surface_cell": {"a": 3.83, "b": 3.83, "gamma": 90.0}}}, "values": {"mean_surface_energy_J_per_m2": 2.05, "work_function_eV": [2.65, 4.62], "mean_tensile_surface_stress_averaged_over_directions_N_per_m": 0.6, "outer_atoms_move_out_from_slab_middle_A": [{"Er": -0.27}, {"Si": -0.23}], "moment_within_spheres_of_topmost_atoms_μB": [{"Fe": 2.67}, {"Fe": 1.96}], "their_moment_within_spheres_in_the_crystal_μB": [{"Fe": 2.57}, {"Fe": 2.57}]}, "ground_state": {"method": "r²SCAN", "program": "our DFT code", "energy_above_hull_meV_per_atom": 0, "magnetic_order_without_4f_moments": "ferromagnetic"}, "notes_on_the_results": {"notes": ["Another cut of this face gives 2.19 J/m²."]}, "run_times": {"this_property": ["The learned potential PET-OMat, first guess at the structure, which DFT may not use (5 atoms): 10 s on 4 vCPUs (AMD EPYC).", "The learned potential PET-OMat, screening and relaxations of candidate slabs, 3 runs (at most 96 atoms): from 39 s (1 face) to 1.8 min (12 faces) on 16 vCPUs (AMD EPYC), summing to 3.6 min.", "Our DFT code, r²SCAN relaxation in a fixed cell, 5 runs (spin-polarised, cell with vacuum): from 35 s (15 atoms, 100 k-points, 5 steps) to 3.3 min (30 atoms, 40 k-points, 6 steps) on 16 vCPUs (AMD EPYC), summing to 8.2 min.", "Our DFT code, r²SCAN single point, 9 runs (spin-polarised): from 32 s (10 atoms, 1,425 k-points) to 2.7 min (15 atoms, 225 k-points, cell with vacuum) on 16 vCPUs (AMD EPYC), summing to 12 min.", "Our DFT code, r²SCAN single point (5 atoms, 2,730 k-points, spin-polarised): 2.3 min on 4 vCPUs (AMD EPYC).", "Together these used 6.4 vCPU-hours.", "These runs were for 5 cuts of its faces together."]}}